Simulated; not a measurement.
{"formula": "Au2SnF8", "space_group": "P-1", "property": "relaxed structure and formation energy", "method": {"name": "r²SCAN+rVV10", "program": "dft", "known_error": "On layered crystals in our tests, it missed measured formation enthalpies by 0.08 eV per atom and volumes by 1.9% on average; but in 131 F-rich crystals, r²SCAN+rVV10, mostly without a U, made every volume smaller than the measured one, by 6% on average. Its competing phases and elements may have used any of our builds. Put on one zero, their energies agreed within 0.13 meV per atom in nine of ten, but about one magnetic run in fifty ended in another state."}, "notes": ["A learned potential took the relaxation's first steps, and DFT finished it. No distortion of lower symmetry was looked for, except any that an order of spins or orbitals brings, so the crystal may be unstable against one.", "The values with spin–orbit coupling rest on a further run, with no atom moved. All the others leave it out.", "The hull is built from a list of measured and predicted phases of these elements, in the same method. Most of those were relaxed by a learned potential and then loosely by DFT, which in a few left the potential's cell as it was.", "In our tests the cohesive energies of 22 transition metals missed by 0.4 eV per atom on average, and a compound carries its elements' errors in proportion.", "A label such as F1 counts that element's sites, in the structure's order.", "The formation energy is relative to fcc Au, grey Sn and F₂ molecules.", "Our list of phases has no other structure of this formula, so none was compared.", "In our tests on compounds of Rh, Ir, Pd, Pt or Au with oxygen or a halogen, the gap in r²SCAN+rVV10 was typically 30 to 50% narrower than HSE06's, which may itself be too wide.", "With spin–orbit coupling a gap in r²SCAN+rVV10 is usually too narrow, so it needn't be nearer the real one than the gap without."], "values": {"formation_energy_eV_per_atom": -1.761, "energy_above_hull_meV_per_atom": 23, "cohesive_energy_eV_per_atom": 3.41, "band_gap_eV": 1.93, "gap_is_direct": false, "least_direct_gap_eV": 1.96, "density_g_per_cm3": 7.05, "volume_Å3_per_atom": 14.24, "magnetic_order": "none", "formation_energy_with_spin_orbit_eV_per_atom": -1.766, "band_gap_with_spin_orbit_eV": 1.81, "least_direct_gap_with_spin_orbit_eV": 1.84, "dimensions_of_bonding": 2, "is_polar": false, "nearest_neighbours_Å": {"Au–F": 1.9, "Sn–F": 1.91}, "neighbours": {"Au": "4 F (3 at 1.90 to 2.15 and 1 at 2.73 Å) and 1 Au at 2.50 Å [AuF₄, with angles of 67 to 177°; 1 more F at 2.96 Å]", "Sn": "6 F (2 at 1.91, 2 at 2.01 and 2 at 2.04 Å) [SnF₆ octahedron, angles 87 to 93°]", "F1": "1 Au at 2.00 Å and 1 Sn at 2.04 Å (Au–F–Sn 136°)", "F2": "1 Sn at 1.91 Å", "F3": "2 Au at 1.90 and 2.73 Å (107° apart)", "F4": "1 Sn at 2.01 Å and 1 Au at 2.15 Å (Sn–F–Au 133°)"}, "shortest_distances_of_other_pairs_Å": {"Au–Sn": 3.74}, "lowest_mixture_of_other_formulas": [{"formula": "Au3F8", "space_group": "P2_1/c", "share_of_atoms": 0.5, "formation_energy_eV_per_atom": -1.137, "structure_is_from": "the Materials Project"}, {"formula": "SnF4", "space_group": "I4/mmm", "share_of_atoms": 0.455, "formation_energy_eV_per_atom": -2.673, "structure_is_from": "the Materials Project"}, {"formula": "Au", "share_of_atoms": 0.045}], "energy_above_that_mixture_meV_per_atom": 23}, "structure": {"cell": {"a": 5.031, "b": 5.659, "c": 6.012, "alpha": 93.97, "beta": 107.46, "gamma": 104.01}, "sites": [["Au", "2i", 0.244, 0.6529, 0.582], ["Sn", "1a", 0, 0, 0], ["F", "2i", 0.1958, 0.7604, 0.8882], ["F", "2i", 0.2004, 0.2379, 0.8541], ["F", "2i", 0.3128, 0.5629, 0.2979], ["F", "2i", 0.3355, 0.0833, 0.3023]], "relaxed_in": "r²SCAN+rVV10", "before_relaxation": {"source": "a calculated one from the Alexandria database", "space_group": "P-1", "cell": {"a": 5.283, "b": 6.016, "c": 6.116, "alpha": 93.81, "beta": 104.92, "gamma": 108.4}, "sites": [["Au", "2i", 0.2447, 0.6539, 0.5865], ["Sn", "1a", 0, 0, 0], ["F", "2i", 0.18, 0.7706, 0.8813], ["F", "2i", 0.1978, 0.2394, 0.8505], ["F", "2i", 0.326, 0.5605, 0.311], ["F", "2i", 0.3317, 0.0851, 0.2901]]}}, "notes_on_the_results": {"notes": ["Through its 4 F, Au shares an edge with 1 Au, and corners with 2 Sn. Through its 6 F, Sn shares corners with 4 Au.", "The strongest bonds, judged by their lengths, form layers, and the shortest contact between those is F–F at 2.74 Å.", "No moments survive from a start with parallel spins.", "The band gap is indirect, from a point near k = (0.39, 0.15, −0.58) to Γ. The least direct gap lies at a point near k = (0.4, 0.13, −0.55). Here k is in the reciprocal axes of the conventional cell."]}, "run_times": {"relaxation_and_ground_state": ["The learned potential PET-MAD, first guess at the structure, which DFT may not use (11 atoms): 11 s on 4 vCPUs (Intel Xeon).", "r²SCAN+rVV10 single point (11 atoms, 60 k-points, spin-polarised): 6 s on 16 vCPUs (AMD EPYC).", "r²SCAN+rVV10 single point (11 atoms, 45 k-points): 6 s on 4 vCPUs (AMD EPYC).", "r²SCAN+rVV10 relaxation (11 atoms, 60 k-points, 12 steps): 14 s on 4 vCPUs (AMD EPYC 9R45).", "r²SCAN+rVV10 relaxation (11 atoms, 280 k-points, 2 steps): 16 s on 16 vCPUs (AMD EPYC).", "r²SCAN+rVV10 single point with band energies, 3 runs (11 atoms, 72 k-points): from 13 s (bands at 246 k-points) to 20 s (bands at 30 k-points) on 4 vCPUs, summing to 50 s.", "r²SCAN+rVV10+SOC single point with band energies, 2 runs (11 atoms, 45 k-points): 6 s (with a search for the band edges over many further k-points) and 10 s (bands at 13 k-points) on 16 vCPUs (AMD EPYC).", "Together these used 16 vCPU-minutes."]}}